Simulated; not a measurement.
{"formula": "TlCdVCl6", "space_group": "C2/c", "property": "Bader charges", "method": {"name": "r²SCAN+U+rVV10 (U = 1 eV on V), with Bader's analysis of the density", "program": "our DFT code", "known_error": "In our tests on over 100 crystals, our DFT code's and VASP's mean charges of an element differed by 0.01 e in the median, and by about 0.3 e at most, in perchlorates, where our DFT code's match a calculation with all the electrons."}, "notes": ["A Bader charge is not an oxidation state: in a salt it's usually smaller, and in an alloy it also counts how the atoms share the space.", "Our own script averages the atoms' charges, and gives any maximum of the density on a bond between two like atoms of a non-metal or metalloid to those atoms.", "The values leave out spin–orbit coupling.", "The remaining notes are on the crystal's structure and ground state.", "In our tests on five chlorides and bromides, the gap in r²SCAN with a U was up to 1.5 eV too narrow.", "r²SCAN+U+rVV10 can choose the wrong magnetic order, or give one to a crystal that really has none.", "With a U, an order of the d orbitals can distort a crystal far more than it really does."], "values": {"mean_charges_e": {"Tl": 0.8, "Cd": 1.23, "V": 1.79, "Cl": -0.64}, "mean_basin_volumes_Å3": {"Tl": 32.2, "Cd": 15.9, "V": 9.4, "Cl": 31.1}}, "structure": {"cell": {"a": 6.58, "b": 11.393, "c": 13.36, "beta": 90.69}, "sites": [["Tl", "4a", 0, 0, 0], ["Cd", "4e", 0, 0.3335, 0.25], ["V", "4e", 0, 0.6681, 0.25], ["Cl", "8f", 0.1192, 0.4873, 0.8578], ["Cl", "8f", 0.1684, 0.1945, 0.8566], ["Cl", "8f", 0.2048, 0.1794, 0.3548]], "relaxed_in": "r²SCAN+U+rVV10 (U = 1 eV on V)", "starting_structure": "a calculated one from the Alexandria database"}, "ground_state": {"method": "r²SCAN+U+rVV10", "program": "our DFT code", "energy_above_hull_meV_per_atom": 36, "magnetic_order": "antiferromagnetic"}, "notes_on_the_results": {"notes": ["The basins leave out 3% of the cell, where the density is under 0.001 electrons per bohr³.", "The remaining notes are on the crystal's structure and ground state.", "The crystal's relaxation began in space group P-31c with 18 atoms in the primitive cell, and didn't keep that symmetry."]}, "run_times": {"this_property": ["Our DFT code, r²SCAN+U+rVV10 single point with Bader charges (36 atoms, 48 k-points, spin-polarised): 1.8 min on 16 vCPUs (AMD EPYC)."]}}